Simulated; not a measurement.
{"formula": "TbMnO3", "space_group": "Pnma", "property": "the electronic and static permittivities, Born charges and optical vibrations at Γ", "method": {"name": "the dielectric response, starting from the crystal as relaxed in r²SCAN+rVV10", "program": "our DFT code", "run_in": "r²SCAN+rVV10, with HSE06's ε∞", "as_run": ["Our DFT code calculated the vibrations at Γ and the Born charges in r²SCAN+rVV10, from the forces and the Berry phases with atoms moved, for the relaxed crystal, in its magnetic order. Perturbation theory here doesn't take that functional with spin, so the electronic permittivity is HSE06's, on the same structure. In our tests HSE06's electronic permittivity was 5% below the measured one in MnO, and 7 to 25% below PBEsol+U's in four oxides."], "by_quantity": ["birefringence: HSE06, on the structure from r²SCAN+rVV10, of the electrons alone, at long wavelengths; in size", "electronic permittivity: HSE06, on the structure from r²SCAN+rVV10", "refractive index: HSE06, on the structure from r²SCAN+rVV10, of the electrons alone, at long wavelengths"], "in_general": "Perturbation theory gives the electronic permittivity and, except in most magnets, the Born charges. Where it can't take the ground state's functional, another stands in. Harmonic vibrations give the ions' part. Against measurements, r²SCAN's electronic permittivity was typically 5% off (HSE06's 2%), at worst 31% high or 66% low, and the top frequency 3%. Across 120 crystals, r²SCAN's static permittivity was typically 4% off below 20, and 21% above. Our DFT code gives the electrons' response and force constants. A repeat uses VASP. Our own scripts take slopes where runs give only forces or Berry phases, impose symmetry and sum rules, find the modes, and apply Gonze and Lee's formulas.", "caveats": ["Our PAW files hold the 4f electrons of Tb in the core, as those of a trivalent ion, so its 4f moments and levels are left out unless a method treats that shell by name."]}, "notes": ["Our DFT code calculated the vibrations at Γ and the Born charges in r²SCAN+rVV10, from the forces and the Berry phases with atoms moved, for the relaxed crystal, in its magnetic order. Perturbation theory here doesn't take that functional with spin, so the electronic permittivity is HSE06's, on the same structure. In our tests HSE06's electronic permittivity was 5% below the measured one in MnO, and 7 to 25% below PBEsol+U's in four oxides."], "structure": {"cell": {"a": 5.807, "b": 7.359, "c": 5.252}, "sites": [["Tb", "4c", 0.0833, 0.25, 0.4811], ["Mn", "4a", 0, 0, 0], ["O", "4c", 0.4669, 0.25, 0.6087], ["O", "8d", 0.1764, 0.5524, 0.7024]], "relaxed_in": "r²SCAN+rVV10", "starting_structure": "a measured one from the Crystallography Open Database"}, "values": {"electronic_permittivity": "4.95 (in HSE06, on the structure from r²SCAN+rVV10)", "static_permittivity": 16.7, "refractive_index": "2.226 (in HSE06, on the structure from r²SCAN+rVV10)", "birefringence": "0.095 (in HSE06, on the structure from r²SCAN+rVV10)", "lowest_optical_vibration_at_Γ_in_cm⁻¹": "88 (in r²SCAN+rVV10)", "highest_vibration_at_Γ_without_the_longitudinal_shift_in_cm⁻¹": "656 (in r²SCAN+rVV10)", "highest_vibration_at_Γ_with_the_longitudinal_shift_in_cm⁻¹": 740}, "notes_on_the_results": {"notes": ["Electronic permittivity ε∞, with the ions held: 4.87 along a, 4.79 along b and 5.21 along c, with a mean of 4.95. Well below the gap and above the vibrations, the mean gives a refractive index of 2.226, and the birefringence is 0.095.", "Born charges in e, as means over directions: Tb +3.87 (principal values +3.58, +3.73 and +4.29), Mn +3.44 (principal values +2.56, +3.75 and +3.99), O1 −2.40 (principal values −3.35, −2.04 and −1.79), O2 −2.45 (principal values −3.25, −2.12 and −1.98).", "Static permittivity, with the ions free and the cell held: 14.4 along a, 15.7 along b and 20.2 along c, with a mean of 16.7. Of the 11.8 that the ions add to the mean, 1.59 comes from the vibration at 265 cm⁻¹ (kinetic energy 48% Mn and 46% O), 1.53 from that at 188 cm⁻¹ (37% Tb, 36% Mn and 27% O) and 1.53 from that at 377 cm⁻¹ (75% O and 24% Mn). The lowest vibration that adds 0.1 or more is at 171 cm⁻¹ (57% Mn, 28% Tb and 14% O), and adds 0.83. The polar vibrations' mean frequency, weighted by what each adds and taken over inverse squares, is 257 cm⁻¹.", "Optical vibrations at Γ, without the longitudinal shift, run from 88 to 656 cm⁻¹, and number 57. The lowest one's kinetic energy is 85% Tb and 12% Mn, and the highest one's 98% O. With the field that a long polar wave brings, the highest frequency in any direction is 740 cm⁻¹, and that vibration's kinetic energy is 79% O and 20% Mn.", "For comparison, the crystal was relaxed again and calculated wholly in PBEsol, with a U of 3.9 eV on Mn, without dispersion forces. Its volume there is 1.1% larger. That gives a mean electronic permittivity of 6.25 and a static one of 18.2, with the lowest vibration at 85 cm⁻¹."]}, "run_times": {"this_calculation": ["Our DFT code, r²SCAN+rVV10 finite-difference Γ-point phonons with their ground state (20 atoms, 96 k-points, spin-polarised): 25 min on 16 vCPUs (Intel Xeon).", "Our DFT code, r²SCAN+rVV10 single point with Berry-phase polarisation, 18 runs (20 atoms, 245 k-points, spin-polarised): 97 s to 6.0 min each on 16 vCPUs, summing to 58 min.", "Our DFT code, HSE06 single point (20 atoms, 36 k-points, spin-polarised): 10 min on 16 vCPUs (Intel Xeon).", "Our DFT code, HSE06 DFPT permittivity and Born charges with their ground state (20 atoms, 36 k-points, spin-polarised): 15 min on 32 vCPUs (Intel Xeon).", "Our DFT code, PBEsol+U single point, 4 runs (20 atoms, spin-polarised): from 15 s (24 k-points, light settings) to 38 s (54 k-points) on 4 vCPUs (Intel Xeon), summing to 1.8 min.", "Our DFT code, PBEsol+U single point (20 atoms, 160 k-points, spin-polarised): 27 s on 16 vCPUs (Intel Xeon).", "Our DFT code, PBEsol+U search for the lowest filling of the orbitals, 2 runs (20 atoms, 18 k-points, spin-polarised, light settings): 11 to 25 s each on 4 vCPUs (Intel Xeon).", "Our DFT code, PBEsol+U relaxation (20 atoms, 54 k-points, spin-polarised, 7 steps): 59 s on 16 vCPUs (Intel Xeon).", "Our DFT code, PBEsol+U single point with band energies, 3 runs (20 atoms, 160 k-points, spin-polarised): from 11 s (bands at 9 k-points) to 42 s (bands at 97 k-points) on 16 vCPUs, summing to 72 s.", "Our DFT code, PBEsol+U DFPT Γ-point phonons, permittivity and Born charges with their ground state (20 atoms, 72 k-points, 288-point k-mesh for the field's response in a reduced basis, spin-polarised): 23 min on 16 vCPUs (Intel Xeon).", "Together these used 40 vCPU-hours."]}}